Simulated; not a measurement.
{"formula": "ZnV2O4", "space_group": "P1", "property": "electric field gradients and quadrupole couplings", "method": {"name": "r²SCAN+U (U = 1 eV on V)", "program": "dft", "known_error": "In our tests on 74 crystals, none a known magnet or with a U, 83 quadrupole couplings lay typically 10% from the measured ones, but small ones can be far off, and in four salts with nearly degenerate d orbitals Fe's Mössbauer splittings were mostly 1.6 to 3 times too large."}, "notes": ["The gradients are for atoms at rest. Vzz is the tensor's principal value of largest size. A coupling is the size of eQVzz/h, for the isotope's tabulated quadrupole moment Q (Stone, IAEA, INDC(NDS)-0833, 2021). A site's number counts its element's sites in the structure's order.", "The gradients are those of the magnetic state, whose order, uneven filling of the orbitals or slight distortion can give a site a gradient or an asymmetry that the structure's symmetry forbids. Where it makes a site's atoms differ, the largest is given. An NQR line leaves out the hyperfine field of that order, which would split it.", "The remaining notes are on the crystal's structure and ground state.", "In our tests on oxides, the gap in r²SCAN with a U missed measured ones by 0.5 eV on average, and was about as often too wide as too narrow.", "r²SCAN+U can choose the wrong magnetic order, or give one to a crystal that really has none.", "With a U, an order of the d orbitals can distort a crystal far more than it really does."], "caution": "The crystal's structure or ground state is in some doubt; see the notes after the results.", "values": {"sites": {"Zn1": {"Vzz_1e21_V_per_m2": 0.61, "asymmetry": 0.14, "isotope": "67Zn", "quadrupole_coupling_size_MHz": 1.8, "highest_NQR_line_MHz": 0.537}, "Zn2": {"Vzz_1e21_V_per_m2": 1.53, "asymmetry": 0.78, "isotope": "67Zn", "quadrupole_coupling_size_MHz": 4.51, "highest_NQR_line_MHz": 1.24}, "Zn3": {"Vzz_1e21_V_per_m2": -0.74, "asymmetry": 0.59, "isotope": "67Zn", "quadrupole_coupling_size_MHz": 2.19, "highest_NQR_line_MHz": 0.619}, "Zn4": {"Vzz_1e21_V_per_m2": 0.74, "asymmetry": 0.7, "isotope": "67Zn", "quadrupole_coupling_size_MHz": 2.19, "highest_NQR_line_MHz": 0.609}, "Zn5": {"Vzz_1e21_V_per_m2": 1.96, "asymmetry": 0.35, "isotope": "67Zn", "quadrupole_coupling_size_MHz": 5.77, "highest_NQR_line_MHz": 1.69}, "Zn6": {"Vzz_1e21_V_per_m2": -1.38, "asymmetry": 0.32, "isotope": "67Zn", "quadrupole_coupling_size_MHz": 4.08, "highest_NQR_line_MHz": 1.2}, "V1": {"Vzz_1e21_V_per_m2": -6.95, "asymmetry": 0.25, "Vzz_axis": "at 76° to its shortest bond (to O)", "isotope": "51V", "quadrupole_coupling_size_MHz": 8.74, "highest_NQR_line_MHz": 1.86}, "V2": {"Vzz_1e21_V_per_m2": -7.34, "asymmetry": 0.4, "Vzz_axis": "at 79° to its shortest bond (to O)", "isotope": "51V", "quadrupole_coupling_size_MHz": 9.23, "highest_NQR_line_MHz": 1.94}, "V3": {"Vzz_1e21_V_per_m2": -7.34, "asymmetry": 0.18, "Vzz_axis": "at 66° to its shortest bond (to O)", "isotope": "51V", "quadrupole_coupling_size_MHz": 9.22, "highest_NQR_line_MHz": 1.97}, "V4": {"Vzz_1e21_V_per_m2": 0.52, "asymmetry": 0.69, "Vzz_axis": "at 15° to its shortest bond (to O)", "isotope": "51V", "quadrupole_coupling_size_MHz": 0.659, "highest_NQR_line_MHz": 0.134}, "V5": {"Vzz_1e21_V_per_m2": -7.09, "asymmetry": 0.33, "Vzz_axis": "at 73° to its shortest bond (to O)", "isotope": "51V", "quadrupole_coupling_size_MHz": 8.92, "highest_NQR_line_MHz": 1.89}, "V6": {"Vzz_1e21_V_per_m2": -7.16, "asymmetry": 0.24, "Vzz_axis": "at 66° to its shortest bond (to O)", "isotope": "51V", "quadrupole_coupling_size_MHz": 9.0, "highest_NQR_line_MHz": 1.92}, "V7": {"Vzz_1e21_V_per_m2": -7.26, "asymmetry": 0.22, "Vzz_axis": "at 76° to its shortest bond (to O)", "isotope": "51V", "quadrupole_coupling_size_MHz": 9.12, "highest_NQR_line_MHz": 1.94}, "V8": {"Vzz_1e21_V_per_m2": -7.36, "asymmetry": 0.28, "Vzz_axis": "at 63° to its shortest bond (to O)", "isotope": "51V", "quadrupole_coupling_size_MHz": 9.26, "highest_NQR_line_MHz": 1.97}, "V9": {"Vzz_1e21_V_per_m2": -7.98, "asymmetry": 0.35, "Vzz_axis": "at 61° to its shortest bond (to O)", "isotope": "51V", "quadrupole_coupling_size_MHz": 10.0, "highest_NQR_line_MHz": 2.12}, "V10": {"Vzz_1e21_V_per_m2": -7.15, "asymmetry": 0.14, "Vzz_axis": "at 83° to its shortest bond (to O)", "isotope": "51V", "quadrupole_coupling_size_MHz": 8.99, "highest_NQR_line_MHz": 1.92}, "V11": {"Vzz_1e21_V_per_m2": -7.07, "asymmetry": 0.66, "Vzz_axis": "at 80° to its shortest bond (to O)", "isotope": "51V", "quadrupole_coupling_size_MHz": 8.89, "highest_NQR_line_MHz": 1.82}, "V12": {"Vzz_1e21_V_per_m2": -7.16, "asymmetry": 0.22, "Vzz_axis": "at 65° to its shortest bond (to O)", "isotope": "51V", "quadrupole_coupling_size_MHz": 9.0, "highest_NQR_line_MHz": 1.92}, "O1": {"Vzz_1e21_V_per_m2": 2.45, "asymmetry": 0.43, "isotope": "17O", "quadrupole_coupling_size_MHz": 1.52, "highest_NQR_line_MHz": 0.44}, "O2": {"Vzz_1e21_V_per_m2": 2.54, "asymmetry": 0.77, "isotope": "17O", "quadrupole_coupling_size_MHz": 1.57, "highest_NQR_line_MHz": 0.432}, "O3": {"Vzz_1e21_V_per_m2": 1.95, "asymmetry": 0.6, "isotope": "17O", "quadrupole_coupling_size_MHz": 1.21, "highest_NQR_line_MHz": 0.341}, "O4": {"Vzz_1e21_V_per_m2": 2.19, "asymmetry": 0.69, "isotope": "17O", "quadrupole_coupling_size_MHz": 1.36, "highest_NQR_line_MHz": 0.377}, "O5": {"Vzz_1e21_V_per_m2": 2.09, "asymmetry": 0.63, "isotope": "17O", "quadrupole_coupling_size_MHz": 1.3, "highest_NQR_line_MHz": 0.365}, "O6": {"Vzz_1e21_V_per_m2": 2.22, "asymmetry": 0.64, "isotope": "17O", "quadrupole_coupling_size_MHz": 1.38, "highest_NQR_line_MHz": 0.387}, "O7": {"Vzz_1e21_V_per_m2": 2.31, "asymmetry": 0.71, "isotope": "17O", "quadrupole_coupling_size_MHz": 1.43, "highest_NQR_line_MHz": 0.397}, "O8": {"Vzz_1e21_V_per_m2": 2.38, "asymmetry": 0.58, "isotope": "17O", "quadrupole_coupling_size_MHz": 1.48, "highest_NQR_line_MHz": 0.418}, "O9": {"Vzz_1e21_V_per_m2": 2.54, "asymmetry": 0.22, "isotope": "17O", "quadrupole_coupling_size_MHz": 1.57, "highest_NQR_line_MHz": 0.467}, "O10": {"Vzz_1e21_V_per_m2": 2.36, "asymmetry": 0.55, "isotope": "17O", "quadrupole_coupling_size_MHz": 1.46, "highest_NQR_line_MHz": 0.417}, "O11": {"Vzz_1e21_V_per_m2": 2.65, "asymmetry": 0.5, "isotope": "17O", "quadrupole_coupling_size_MHz": 1.64, "highest_NQR_line_MHz": 0.471}, "O12": {"Vzz_1e21_V_per_m2": 1.93, "asymmetry": 0.34, "isotope": "17O", "quadrupole_coupling_size_MHz": 1.2, "highest_NQR_line_MHz": 0.351}, "O13": {"Vzz_1e21_V_per_m2": 2.1, "asymmetry": 0.68, "isotope": "17O", "quadrupole_coupling_size_MHz": 1.3, "highest_NQR_line_MHz": 0.363}, "O14": {"Vzz_1e21_V_per_m2": 2.17, "asymmetry": 0.76, "isotope": "17O", "quadrupole_coupling_size_MHz": 1.34, "highest_NQR_line_MHz": 0.37}, "O15": {"Vzz_1e21_V_per_m2": 2.09, "asymmetry": 0.55, "isotope": "17O", "quadrupole_coupling_size_MHz": 1.29, "highest_NQR_line_MHz": 0.368}, "O16": {"Vzz_1e21_V_per_m2": 2.53, "asymmetry": 0.47, "isotope": "17O", "quadrupole_coupling_size_MHz": 1.57, "highest_NQR_line_MHz": 0.452}, "O17": {"Vzz_1e21_V_per_m2": 2.09, "asymmetry": 0.63, "isotope": "17O", "quadrupole_coupling_size_MHz": 1.29, "highest_NQR_line_MHz": 0.364}, "O18": {"Vzz_1e21_V_per_m2": 1.87, "asymmetry": 0.47, "isotope": "17O", "quadrupole_coupling_size_MHz": 1.16, "highest_NQR_line_MHz": 0.334}, "O19": {"Vzz_1e21_V_per_m2": 2.36, "asymmetry": 0.57, "isotope": "17O", "quadrupole_coupling_size_MHz": 1.46, "highest_NQR_line_MHz": 0.415}, "O20": {"Vzz_1e21_V_per_m2": 2.27, "asymmetry": 0.63, "isotope": "17O", "quadrupole_coupling_size_MHz": 1.4, "highest_NQR_line_MHz": 0.395}, "O21": {"Vzz_1e21_V_per_m2": 2.23, "asymmetry": 0.75, "isotope": "17O", "quadrupole_coupling_size_MHz": 1.38, "highest_NQR_line_MHz": 0.38}, "O22": {"Vzz_1e21_V_per_m2": 2.81, "asymmetry": 0.34, "isotope": "17O", "quadrupole_coupling_size_MHz": 1.74, "highest_NQR_line_MHz": 0.51}, "O23": {"Vzz_1e21_V_per_m2": 2.13, "asymmetry": 0.52, "isotope": "17O", "quadrupole_coupling_size_MHz": 1.32, "highest_NQR_line_MHz": 0.378}, "O24": {"Vzz_1e21_V_per_m2": 2.9, "asymmetry": 0.29, "isotope": "17O", "quadrupole_coupling_size_MHz": 1.79, "highest_NQR_line_MHz": 0.53}}}, "structure": {"cell": {"a": 5.938, "b": 5.947, "c": 14.606, "alpha": 89.49, "beta": 89.61, "gamma": 60.22}, "sites": [["Zn", "1a", 0, 0, 0], ["Zn", "1a", 0.0014, 0.9967, 0.3777], ["Zn", "1a", 0.3351, 0.3335, 0.0822], ["Zn", "1a", 0.6618, 0.6681, 0.6661], ["Zn", "1a", 0.6654, 0.6669, 0.4204], ["Zn", "1a", 0.9985, 0.0007, 0.7497], ["V", "1a", 0.1629, 0.6658, 0.5423], ["V", "1a", 0.1637, 0.1676, 0.542], ["V", "1a", 0.3283, 0.3371, 0.7095], ["V", "1a", 0.3347, 0.3325, 0.3325], ["V", "1a", 0.3359, 0.8309, 0.2075], ["V", "1a", 0.499, 0.001, 0.8756], ["V", "1a", 0.5006, 0.4984, 0.8749], ["V", "1a", 0.6663, 0.6679, 0.041], ["V", "1a", 0.6676, 0.1649, 0.5426], ["V", "1a", 0.834, 0.8309, 0.2078], ["V", "1a", 0.8366, 0.3342, 0.2084], ["V", "1a", 0.997, 0.5007, 0.8745], ["O", "1a", 0.0056, 0.9936, 0.1355], ["O", "1a", 0.0203, 0.4849, 0.6201], ["O", "1a", 0.1552, 0.165, 0.2859], ["O", "1a", 0.1661, 0.6821, 0.2872], ["O", "1a", 0.1738, 0.6386, 0.7939], ["O", "1a", 0.1857, 0.1725, 0.7955], ["O", "1a", 0.3119, 0.8451, 0.4692], ["O", "1a", 0.325, 0.3428, 0.9485], ["O", "1a", 0.3405, 0.3292, 0.4628], ["O", "1a", 0.3567, 0.8183, 0.9526], ["O", "1a", 0.4759, 0.4918, 0.6239], ["O", "1a", 0.4815, 0.0326, 0.6233], ["O", "1a", 0.5085, 0.9711, 0.1262], ["O", "1a", 0.5244, 0.5034, 0.1278], ["O", "1a", 0.6415, 0.1808, 0.7986], ["O", "1a", 0.6631, 0.6709, 0.2824], ["O", "1a", 0.6701, 0.6597, 0.8017], ["O", "1a", 0.6813, 0.1549, 0.2839], ["O", "1a", 0.8119, 0.8278, 0.9559], ["O", "1a", 0.8236, 0.3623, 0.9579], ["O", "1a", 0.843, 0.31, 0.4657], ["O", "1a", 0.848, 0.838, 0.4654], ["O", "1a", 0.9771, 0.5162, 0.1302], ["O", "1a", 0.9912, 0.0026, 0.6167]], "relaxed_in": "r²SCAN+U (U = 1 eV on V)", "starting_structure": "a calculated one from the Alexandria database"}, "ground_state": {"method": "r²SCAN+U", "program": "dft", "energy_above_hull_meV_per_atom": 25, "magnetic_order": "antiferromagnetic"}, "notes_on_the_results": {"notes": ["By Löwdin's projections, V2's d orbitals hold 3.29 electrons, and dxy + dx²−y² − (dxz + dyz)/2 − dz² is −0.58, with z along the axis of Vzz; V8's d orbitals hold 3.30 electrons, and dxy + dx²−y² − (dxz + dyz)/2 − dz² is −0.55, with z along the axis of Vzz; V9's d orbitals hold 3.29 electrons, and dxy + dx²−y² − (dxz + dyz)/2 − dz² is −0.58, with z along the axis of Vzz. These counts move charge from anions to cations, so they compare only between sites with like neighbours, and to about 0.03 electron. A positive imbalance makes Vzz more positive, but uneven p orbitals, which aren't counted, often outweigh it.", "The remaining notes are on the crystal's structure and ground state.", "The crystal's relaxation began in space group P3m1 with 42 atoms in the primitive cell, and didn't keep that symmetry.", "The crystal lies 25 meV per atom above another structure of this formula, one from the Materials Project in space group I4_1/a.", "The electrons with a U may settle in several states, and this is the lowest that a search found in this cell."]}, "run_times": {"this_property": ["r²SCAN+U single point with electric field gradients (84 atoms, 48 k-points, spin-polarised): 45 min on 16 vCPUs (AMD EPYC).", "r²SCAN+U single point (84 atoms, 48 k-points, spin-polarised): 26 min on 32 vCPUs (AMD EPYC).", "Together these used 26 vCPU-hours."]}}